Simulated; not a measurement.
{"formula": "BaSbI", "space_group": "Cmcm", "property": "band gap", "method": {"name": "HSE06, without phonons or spin–orbit coupling, but for the values that name the coupling", "program": "dft", "known_error": "In our tests HSE06 closed several narrow gaps, of up to 0.3 eV, and an optical one of 0.75 eV. A zero can also be false where the real crystal has a lower symmetry."}, "notes": ["The calculation keeps the crystal's symmetry, so it could miss a gap that needs orbitals or charges to order, or atoms to pair."], "values": {"band_gap_eV": 0.0, "band_gap_with_spin_orbit_eV": 0.0}, "structure": {"cell": {"a": 4.471, "b": 24.288, "c": 4.494}, "sites": [["Ba", "4c", 0, 0.1351, 0.25], ["Sb", "4c", 0, 0.7502, 0.25], ["I", "4c", 0, 0.4254, 0.25]], "relaxed_in": "r²SCAN+rVV10", "starting_structure": "a calculated one from the Alexandria database"}, "ground_state": {"method": "r²SCAN+rVV10", "program": "dft", "energy_above_hull_meV_per_atom": 73, "band_gap_eV": 0.0, "band_gap_with_spin_orbit_eV": 0.0, "magnetic_order": "none"}, "notes_on_the_results": {"notes": ["The valence and conduction bands overlap, by at least 0.25 eV.", "When HSE06 is made self-consistent with spin–orbit coupling, any gap is still under 0.05 eV.", "The remaining notes are on the crystal's structure and ground state.", "The crystal lies 73 meV per atom above another structure of this formula, one built by analogy with a form of BaSbBr, in space group P2_1/m."]}, "run_times": {"this_property": ["HSE06 single point with band energies (6 atoms, 72 k-points, bands at 12 k-points): 29 s on 16 vCPUs (Intel Xeon).", "HSE06+SOC single point with band energies (6 atoms, 72 k-points, bands at 3 k-points): 2.6 min on 16 vCPUs (AMD EPYC).", "Together these used 50 vCPU-minutes."]}}